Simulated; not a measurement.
{"formula": "CuCm2(SO4)2(TeO3)2", "space_group": "P-1", "property": "relaxed structure and formation energy", "method": {"name": "r²SCAN", "program": "dft", "known_error": "On compounds of Pa to Cm in our tests, with or without rVV10, it missed over 50 measured formation enthalpies by 0.07 to 0.08 eV per atom and 147 volumes by 2.2% on average."}, "notes": ["DFT took every step of the relaxation. No distortion of lower symmetry was looked for, except any that an order of spins or orbitals brings, so the crystal may be unstable against one.", "The values with spin–orbit coupling rest on a further run, with no atom moved and the spins started along c. All the others leave it out. With Pa to Cm we haven't tested the coupling's effect on the formation energy against measurement, and it can differ much between functionals and between programs.", "The hull is built from a list of measured and predicted phases of these elements, in the same method. Most of those were relaxed by a learned potential and then loosely by DFT, which in a few left the potential's cell as it was.", "In our tests the cohesive energies of 22 transition metals missed by 0.4 eV per atom on average, and a compound carries its elements' errors in proportion.", "In our tests the cohesive energies of Th to Cm missed by up to 1 eV per atom.", "The density takes Cm's mass number as 247.", "A label such as O1 counts that element's sites, in the structure's order.", "Our list of phases has no other structure of this formula, so none was compared.", "Nearly all the compounds of Cm from which the hull is built are copies of like elements' compounds, so a missing competing phase is likelier than usual.", "r²SCAN binds monovalent Cu in oxides too weakly against divalent Cu and the metal, by about 0.1 eV for each Cu atom in our test against measurement. So it makes Cu₂O unstable against CuO and Cu, though the real one is stable.", "Curium has no stable isotope, so this crystal is radioactive.", "Its gap is called direct or indirect in the zone of the magnetic cell, which is twice as large as the crystal's primitive cell and folds its bands.", "r²SCAN can choose the wrong magnetic order, or give one to a crystal that really has none."], "caution": "Some of these results are doubtful; see the notes after them.", "values": {"formation_energy_eV_per_atom": -1.914, "energy_above_hull_meV_per_atom": 0, "cohesive_energy_eV_per_atom": 4.85, "band_gap_eV": 1.75, "gap_is_direct": true, "least_direct_gap_eV": 1.75, "density_g_per_cm3": 6.23, "volume_Å3_per_atom": 13.98, "magnetic_order": "antiferromagnetic", "kind_of_order_is_decided_in_this_method": true, "net_moment_μB_per_formula_unit": 0.0, "formation_energy_with_spin_orbit_eV_per_atom": -1.9, "band_gap_with_spin_orbit_eV": 1.73, "dimensions_of_bonding": 3, "is_polar": false, "nearest_neighbours_Å": {"S–O": 1.46, "Te–O": 1.89, "Cu–O": 1.94, "Cm–O": 2.36}, "neighbours": {"Cu": "6 O (2 at 1.94, 2 at 2.03 and 2 at 2.35 Å) [CuO₆ octahedron, uneven bonds]", "Cm": "8 O at 2.36 to 2.57 Å", "Te": "3 O (2 at 1.89 and 1 at 1.92 Å) [TeO₃ trigonal pyramid]", "S": "4 O (1 at 1.46, 2 at 1.48 and 1 at 1.51 Å)", "O1": "1 S at 1.46 Å and 1 Cu at 2.35 Å (S–O–Cu 130°)", "O2 and O7": "1 S at 1.48 Å and 1 Cm at 2.40 to 2.52 Å", "O3": "1 S at 1.51 Å and 2 Cm at 2.49 and 2.57 Å", "O4 and O6": "1 Te at 1.89 to 1.92 Å, 1 Cu at 1.94 to 2.03 Å (Te–O–Cu 106 to 119°) and 1 Cm at 2.36 to 2.56 Å", "O5": "1 Te at 1.89 Å and 2 Cm at 2.39 and 2.42 Å"}, "shortest_distances_of_other_pairs_Å": {"Cu–Cm": 3.44, "Cm–Cm": 3.88}, "lowest_mixture_of_other_formulas": [{"formula": "Cm2Te4SO14", "space_group": "P-1", "share_of_atoms": 0.5, "formation_energy_eV_per_atom": -1.846, "structure_is_by_analogy": true}, {"formula": "Cm2(SO4)3", "space_group": "C2/c", "share_of_atoms": 0.405, "formation_energy_eV_per_atom": -2.234, "structure_is_by_analogy": true}, {"formula": "CuO", "space_group": "C2/c", "share_of_atoms": 0.095, "formation_energy_eV_per_atom": -0.771, "structure_is_from": "the Materials Project"}], "energy_above_that_mixture_meV_per_atom": -13}, "structure": {"cell": {"a": 5.219, "b": 7.996, "c": 8.299, "alpha": 61.96, "beta": 74.22, "gamma": 85.4}, "sites": [["Cu", "1a", 0, 0, 0], ["Cm", "2i", 0.0685, 0.2495, 0.5201], ["Te", "2i", 0.4925, 0.7318, 0.1477], ["S", "2i", 0.2556, 0.7443, 0.7556], ["O", "2i", 0.1347, 0.7455, 0.9356], ["O", "2i", 0.1522, 0.5832, 0.7453], ["O", "2i", 0.1829, 0.9171, 0.5963], ["O", "2i", 0.2549, 0.9277, 0.1504], ["O", "2i", 0.2636, 0.5628, 0.383], ["O", "2i", 0.27, 0.1852, 0.7649], ["O", "2i", 0.4521, 0.2609, 0.2765]], "relaxed_in": "r²SCAN", "before_relaxation": {"source": "a guess, made by putting other elements into another crystal's structure, with its cell estimated from like compounds, by learned potentials and a fit to DFT's volumes", "space_group": "P-1", "cell": {"a": 5.231, "b": 8.007, "c": 8.302, "alpha": 61.84, "beta": 74.12, "gamma": 85.3}, "sites": [["Cu", "1a", 0, 0, 0], ["Cm", "2i", 0.0624, 0.2495, 0.5187], ["Te", "2i", 0.493, 0.734, 0.147], ["S", "2i", 0.2631, 0.7456, 0.755], ["O", "2i", 0.1476, 0.7387, 0.938], ["O", "2i", 0.168, 0.5848, 0.742], ["O", "2i", 0.1759, 0.9165, 0.6018], ["O", "2i", 0.254, 0.929, 0.1522], ["O", "2i", 0.2604, 0.5619, 0.3797], ["O", "2i", 0.2676, 0.184, 0.7653], ["O", "2i", 0.4455, 0.2504, 0.284]]}}, "notes_on_the_results": {"notes": ["Through its 6 O, Cu shares edges with 2 Cm, and corners with 4 Te and 2 S. Through its 8 O, Cm shares edges with 1 Cu, 2 Cm, 1 Te and 1 S, and corners with 2 Te and 2 S. Through its 3 O, Te shares an edge with 1 Cm, and corners with 2 Cu and 2 Cm. Through its 4 O, S shares an edge with 1 Cm, and corners with 1 Cu and 2 Cm.", "The formation energy is relative to fcc Cu, antiferromagnetic distorted double hcp Cm, trigonal Te, orthorhombic S₈ and O₂ molecules.", "The relaxed crystal is itself among the listed phases, one built by analogy with a form of Nd₂CuTe₂S₂O₁₄.", "Without a U, the gap in r²SCAN of a compound with moments on an open d shell can be several times too narrow."]}, "run_times": {"relaxation_and_ground_state": ["r²SCAN single point, 28 runs (spin-polarised): from 21 s (21 atoms, 36 k-points, light settings) to 6.3 min (21 atoms, 160 k-points) on 16 vCPUs, summing to 28 min.", "r²SCAN relaxation (21 atoms, 45 k-points, spin-polarised, 10 steps): 3.3 min on 16 vCPUs (Intel Xeon).", "r²SCAN single point with band energies, 3 runs (42 atoms, spin-polarised): from 1.8 min (18 k-points, bands at 14 k-points) to 6.8 min (80 k-points, bands at 77 k-points) on 16 vCPUs (Intel Xeon), summing to 15 min.", "r²SCAN+SOC single point with band energies (42 atoms, 18 k-points, bands at 14 k-points): 13 min on 16 vCPUs (Intel Xeon).", "Together these used 16 vCPU-hours."]}}